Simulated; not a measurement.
{"formula": "LiCu2F5", "space_group": "Cmcm", "property": "magnetic ground state among collinear orders", "method": {"name": "r²SCAN", "program": "dft", "known_error": "On insulators without a U in our tests, it told rightly whether a magnet has a net moment or is an antiferromagnet in 124 of 135, missed measured ordered moments by 0.4 μB on average, and gave an order to 9 of 22 that really have none. Its competing phases and elements may have used any of our builds. Put on one zero, their energies agreed within 0.13 meV per atom in nine of ten, but about one magnetic run in fifty ended in another state."}, "notes": ["The moments are spins alone, and a site's is that within a sphere whose radius is about 0.4 of its atom's shortest bond.", "A label such as F2 counts that element's sites, in the structure's order."], "caution": "Some of these results are doubtful; see the notes after them.", "structure": {"cell": {"a": 3.802, "b": 10.285, "c": 9.775}, "sites": [["Li", "4c", 0, 0.1968, 0.25], ["Cu", "8f", 0, 0.1342, 0.5717], ["F", "4c", 0, 0.7839, 0.25], ["F", "8f", 0, 0.0753, 0.1095], ["F", "8f", 0, 0.3385, 0.0757]], "relaxed_in": "r²SCAN", "starting_structure": "a calculated one from the Materials Project"}, "values": {"magnetic_order": "antiferromagnetic", "kind_of_order_is_decided_in_this_method": true, "net_moment_μB_per_formula_unit": 0.0, "site_moments_μB": {"Cu": [0.74, -0.74], "F2": [0.07, -0.07]}, "list_of_orders": [{"order": "the ground state's order (spins opposed in none of the Cu–Cu pairs at 3.08 Å, half at 3.37 Å, all at 3.48 Å and all at 3.81 Å)", "energy_meV_per_magnetic_atom": -27}, {"order": "spins opposed in all of the Cu–Cu pairs at 3.08 Å, half at 3.37 Å, all at 3.48 Å and all at 3.81 Å", "energy_meV_per_magnetic_atom": -26}, {"order": "spins opposed in none of the Cu–Cu pairs at 3.08 Å, half at 3.37 Å, none at 3.48 Å and all at 3.81 Å", "energy_meV_per_magnetic_atom": -24}, {"order": "spins opposed in all of the Cu–Cu pairs at 3.08 Å, half at 3.37 Å, none at 3.48 Å and all at 3.81 Å", "energy_meV_per_magnetic_atom": -23}, {"order": "parallel spins", "energy_meV_per_magnetic_atom": 0}]}, "ground_state": {"method": "r²SCAN", "program": "dft", "energy_above_hull_meV_per_atom": 49}, "notes_on_the_results": {"notes": ["By their coarse meshes of k-points, the list's energies can be several meV off.", "Spins are parallel out to 3.10 Å, and opposed in half of the Cu–Cu pairs at 3.35 Å and in all at 3.49 Å. The pairs that F bridges at over 140° are Cu–F–Cu at 3.80 Å (163°), all opposed.", "This is the lowest state found from 14 collinear starts. The list's distances and energies, per Cu, are from rougher runs with fewer k-points, on the structure relaxed from parallel spins. With the two compared states relaxed and with the full k-points, this state lies 32 meV per Cu below parallel spins. The list leaves out further states, from −5.0 up.", "Without a U, the gap in r²SCAN of a compound with moments on an open d shell can be several times too narrow."]}}